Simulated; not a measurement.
{"formula": "LaMg2Ir", "space_group": "Cmcm", "property": "Bader charges", "method": {"name": "r²SCAN, with Bader's analysis of the density", "program": "our DFT code", "known_error": "In our tests on over 100 crystals, our DFT code's and VASP's mean charges of an element differed by 0.01 e in the median, and by about 0.3 e at most, in perchlorates, where our DFT code's match a calculation with all the electrons."}, "notes": ["A Bader charge is not an oxidation state: in a salt it's usually smaller, and in an alloy it also counts how the atoms share the space.", "Our own script averages the atoms' charges, and gives any maximum of the density on a bond between two like atoms of a non-metal or metalloid to those atoms.", "Electrons between the atoms, as in an electride, count as an atom's unless the density has a maximum there.", "The values leave out spin–orbit coupling."], "structure": {"cell": {"a": 4.217, "b": 10.33, "c": 8.44}, "sites": [["La", "4c", 0, 0.0613, 0.25], ["Mg", "8f", 0, 0.34, 0.057], ["Ir", "4c", 0, 0.7707, 0.25]], "relaxed_in": "r²SCAN", "starting_structure": "a calculated one, made by putting other elements into a structure from the Materials Project or the Crystallography Open Database and relaxing it with the learned potential PET-OMat"}, "values": {"mean_charges_e": {"La": 1.22, "Mg": 1.11, "Ir": -3.44}, "mean_basin_volumes_Å3": {"La": 25.5, "Mg": 11.4, "Ir": 43.6}}, "ground_state": {"method": "r²SCAN", "program": "our DFT code", "energy_above_hull_meV_per_atom": 5, "magnetic_order": "none"}, "run_times": {"this_property": ["Our DFT code, r²SCAN single point with Bader charges (8 atoms, 480 k-points): 22 s on 4 vCPUs (AMD EPYC)."]}}